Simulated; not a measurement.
{"formula": "Ca3GeSi2O9", "space_group": "P-1", "property": "band gap", "method": {"name": "HSE06, without phonons or spin–orbit coupling, but for the values that name the coupling", "program": "dft"}, "notes": ["Coordinates of k are in the reciprocal axes of the conventional cell."], "values": {"band_gap_eV": 6.26, "gap_type": "indirect", "valence_top_at": "zone-boundary point k = (0.5, 0.5, −0.5)", "conduction_bottom_at": "Γ", "least_direct_gap_eV": 6.41, "least_direct_gap_at": "Γ", "band_gap_with_spin_orbit_eV": 6.26}, "structure": {"cell": {"a": 7.141, "b": 7.398, "c": 7.987, "alpha": 103.35, "beta": 95.09, "gamma": 90.45}, "sites": [["Ca", "2i", 0.0323, 0.2564, 0.0067], ["Ca", "2i", 0.2659, 0.9206, 0.7099], ["Ca", "2i", 0.2668, 0.4319, 0.7074], ["Ge", "2i", 0.2279, 0.109, 0.3183], ["Si", "2i", 0.2265, 0.5522, 0.3191], ["Si", "2i", 0.4436, 0.7722, 0.1017], ["O", "2i", 0.0228, 0.0333, 0.1874], ["O", "2i", 0.0334, 0.5671, 0.2013], ["O", "2i", 0.238, 0.1259, 0.5347], ["O", "2i", 0.2305, 0.6358, 0.5229], ["O", "2i", 0.2738, 0.3306, 0.2801], ["O", "2i", 0.2989, 0.7237, 0.9304], ["O", "2i", 0.3323, 0.2362, 0.9064], ["O", "2i", 0.4024, 0.6383, 0.2368], ["O", "2i", 0.4158, 0.9874, 0.2156]], "relaxed_in": "r²SCAN", "starting_structure": "a calculated one from the Materials Project"}, "ground_state": {"method": "r²SCAN", "program": "dft", "energy_above_hull_meV_per_atom": 10, "band_gap_eV": 5.12, "magnetic_order": "none"}, "notes_on_the_results": {"notes": ["Spin–orbit coupling doesn't change the gap in r²SCAN on this structure, and so is taken not to change HSE06's."], "on_the_method": {"known_error": "In our tests on 19 crystals other than halides to which it gave over 6 eV, HSE06 missed the measured gap, mostly an edge of absorption, by 0.65 eV on average, and was usually too narrow."}}, "run_times": {"this_property": ["HSE06 single point with band energies (30 atoms, 18 k-points, bands at 6 k-points): 39 s on 16 vCPUs (Intel Xeon 6975P-C).", "r²SCAN+SOC single point with band energies (30 atoms, 24 k-points, with a search for the band edges over many further k-points): 44 s on 16 vCPUs (AMD EPYC).", "Together these used 22 vCPU-minutes.", "Of these, the runs added for a study of the band edges with spin–orbit coupling (methods run: r²SCAN+SOC) used 12 vCPU-minutes.", "A calculation may also rest on runs that weren't added for it."]}}